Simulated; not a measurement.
{"formula": "Y4PTe3", "space_group": "Cmmm", "property": "surface energy and work function", "of": {"face": "(2 0 1)", "termination": "Y, with Y2PTe3 at 0.21 Å beneath it as cut"}, "method": {"name": "r²SCAN+rVV10 on a slab", "program": "dft", "known_error": "In our r²SCAN tests, work functions were 0.2 eV too low on average and up to 0.7 (37 faces of 16 crystals), and five elements' mean surface energies within 21% of measurement; compounds' are untested."}, "notes": ["The surface stress is rough: in our test on one face of a metal, it went from 0.8 to 1.9 N/m with the mesh and the thickness.", "The cut breaks 8.2 Y–Te (3.03 to 3.24 Å) and 2.7 Y–P (2.81 Å) bonds per nm², for the two new faces together.", "The slab is bare and stoichiometric. A learned potential (PET-OMat) chose its cut and starting positions, from which r²SCAN+rVV10 relaxed it. A reconstruction may have been missed, and no other thickness was tried.", "The values leave out spin–orbit coupling."], "structure": {"cell": {"a": 8.661, "b": 12.095, "c": 4.197}, "sites": [["Y", "4g", 0.2846, 0, 0], ["Y", "4j", 0, 0.2729, 0.5], ["P", "2c", 0.5, 0, 0.5], ["Te", "2d", 0, 0, 0.5], ["Te", "4e", 0.25, 0.25, 0]], "relaxed_in": "r²SCAN+rVV10", "starting_structure": "a calculated one from the Alexandria database", "slab": {"atoms": 32, "thickness_A": 12.1, "surface_cell": {"a": 8.54, "b": 8.54, "gamma": 90.2}}}, "values": {"surface_energy_J_per_m2": 0.67, "work_function_eV": 3.0, "tensile_surface_stress_averaged_over_directions_N_per_m": 1.6, "outer_atoms_move_out_from_slab_middle_A": {"Y": -0.4}}, "ground_state": {"method": "r²SCAN+rVV10", "program": "dft", "energy_above_hull_meV_per_atom": 17, "magnetic_order": "none"}, "run_times": {"this_property": ["The learned potential PET-OMat, first guess at the structure, which DFT may not use (8 atoms): 9 s on 4 vCPUs (AMD EPYC).", "The learned potential PET-OMat, screening and relaxations of candidate slabs, 3 runs (at most 112 atoms): from 44 s (1 face) to 2.6 min (13 faces) on 16 vCPUs (AMD EPYC), summing to 4.1 min.", "r²SCAN+rVV10 relaxation in a fixed cell, 3 runs (cell with vacuum): from 54 s (32 atoms, 25 k-points, 5 steps) to 99 s (32 atoms, 25 k-points, 4 steps) on 16 vCPUs (Intel Xeon), summing to 3.8 min.", "r²SCAN+rVV10 single point, 6 runs: from 12 s (8 atoms, 1,078 k-points) to 2.2 min (32 atoms, 56 k-points, cell with vacuum) on 16 vCPUs, summing to 6.8 min.", "Together these used 3.9 vCPU-hours.", "These runs were for 3 cuts of its faces together."]}}